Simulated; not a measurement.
{"formula": "DyBi2O4I", "space_group": "P4/mmm", "property": "point defect", "of": {"defect": "Mg on Dy's site"}, "method": {"name": "r²SCAN supercell at one k-point, searched from several starting structures in PBEsol, corrected for its size, and set against HSE06's band edges", "program": "VASP 6.6.1, with our DFT code for the band edges and the permittivity, and pydefect 0.10.1 for the correction", "known_error": "Twenty-four acceptors' levels were 0.26 eV from measured ones on average, and mostly too deep; formation energies were 0.5 eV off for Schottky and Frenkel pairs, nearly all in halides, and a like calculation of neutral oxygen vacancies was 0.8 eV off."}, "notes": ["Charges from +1 to −1 were calculated, in a supercell of 64 atoms whose images lie 11.1 Å apart. There, at one mean-value k-point, away from Γ, VASP relaxed eight defect structures with PBEsol, and then, with r²SCAN, the best at each charge that the defect held. A relaxation stops, often at its first step in the second functional, once it is predicted to gain under 4 meV more in the first or 8 meV in the second, and that gain is counted. One that runs out of steps may have up to 50 meV left. The size correction (after Kumagai and Oba) uses a static permittivity of 18 to 29 by axis.", "The competing phases have Dy only as trivalent, so a real phase with another valence could raise the defect's least cost.", "I₂ and O₂ are taken as no richer than at 1000 K and 1 bar, and all else is at 0 K.", "Only the nearest neighbours are listed, so longer bonds may be left out.", "The remaining notes are on the crystal's structure and ground state.", "Dy is calculated as trivalent, with its 4f electrons held in the core, so their moment and levels are left out. Its PAW file is pslibrary's, regenerated with an added f projector that was set by agreement with VASP.", "The gap in r²SCAN is typically 20 to 30% too narrow, by our tests.", "With spin–orbit coupling a gap in r²SCAN is usually too narrow, so it needn't be nearer the real one than the gap without.", "The ground state's values with spin–orbit coupling are our DFT code's without it, plus the changes that VASP finds in r²SCAN, since our DFT code can't add it with our PAW files that hold 4f electrons in the core."], "caution": "The crystal's structure or ground state is in some doubt; see the notes after the results.", "structure": {"cell": {"a": 3.907, "c": 9.677}, "sites": [["Dy", "1a", 0, 0, 0], ["Bi", "2h", 0.5, 0.5, 0.2543], ["O", "4i", 0, 0.5, 0.1414], ["I", "1b", 0, 0, 0.5]], "relaxed_in": "r²SCAN", "starting_structure": "a measured one from the Crystallography Open Database"}, "values": {"host_band_gap_eV": 2.17, "stable_charges": [0, -1], "transition_levels": [{"charges": "0/-1", "above_valence_band_eV": 0.01, "below_conduction_band_eV": 2.15, "kind": "shallow acceptor"}], "formation_energy_with_fermi_level_at_valence_band_top_eV": {"+1": 2.8, "0": 2.48, "-1": 2.5}, "formation_energy_with_fermi_level_in_mid_gap_eV": 1.42, "growth_for_these_energies": {"favours_the_defect": "most", "chemical_potentials_from_elements_at_0_K_eV": {"Mg": -4.85, "Dy": -8.28}, "in_equilibrium_with": ["I₂ gas at 1000 K and 1 bar", "solid Bi₂O₃ from the Materials Project", "solid MgO from the Materials Project"]}}, "ground_state": {"method": "r²SCAN", "program": "our DFT code", "energy_above_hull_meV_per_atom": 0, "magnetic_order_without_4f_moments": "none"}, "notes_on_the_results": {"notes": ["Aligned by the mean electrostatic potential, HSE06's valence-band top lies 0.35 eV below r²SCAN's, and its conduction-band bottom 0.10 eV above r²SCAN's, whose gap is 1.72 eV with the supercell's settings. These values leave out spin–orbit coupling, which narrows the ground state's gap by 0.36 eV. The 4f electrons of Dy are held in the core, so any band edge, level or trapping that they would bring is left out. Unless it is said below, a deep level stays put while those edges move, so its depth changes by that edge's shift.", "The level (0/−1) is shallow: no deeper state of its hole was found by a search that began in PBEsol, and a hydrogen-like model with a calculated band mass of 0.64 free-electron masses binds it by roughly 0.015 eV. No positive state was found to be stable in the gap (though the crossing (+1/−1) lies only 0.15 eV inside the valence band).", "At a charge of −1, it has 8 O at 2.34 to 2.38 Å, where Dy had 8 O at 2.39 Å.", "At a charge of +1 it or the atoms near it can rearrange, but the best such structure that was found misses being stable by 0.31 eV where it comes nearest: it has 8 O at 2.16 to 2.40 Å, where Dy had 8 O at 2.39 Å, and lies 0.3 Å off the site, and two O have formed a bond of 1.55 Å.", "The remaining notes are on the crystal's structure and ground state.", "The ground state's band edges weren't searched for again with spin–orbit coupling, so its gap with that may be too wide."]}, "run_times": {"this_property": ["Our DFT code, r²SCAN single point, 2 runs (8 atoms): 6 s (64 k-points) and 8 s (256 k-points) on 4 vCPUs (AMD EPYC).", "Our DFT code, HSE06 single point with band energies (8 atoms, 64 k-points, bands at 1 k-point): 21 s on 16 vCPUs (AMD EPYC).", "Our DFT code, r²SCAN single point with band energies (8 atoms, 128 k-points, bands at 4 k-points): 7 s on 4 vCPUs (AMD EPYC).", "Our DFT code, r²SCAN DFPT Γ-point phonons, permittivity and Born charges with their ground state (8 atoms, 100 k-points, 400-point k-mesh for the field's response in a reduced basis, 864-point k-mesh for the sum of the electric susceptibility): 1.9 min on 16 vCPUs (AMD EPYC).", "pydefect, finite-size charge corrections, 16 runs: 2 to 3 s each on 4 vCPUs, summing to 36 s.", "Its runs, timed or not, include those on the perfect crystal, and any on an element, but not those behind its hull of competing phases."]}}